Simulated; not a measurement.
{"formula": "RhSi", "space_group": "P2_13", "property": "Seebeck coefficient against doping and temperature", "of": {"carriers": "holes"}, "method": {"name": "Boltzmann equation at a constant relaxation time, on HSE06's bands with spin–orbit coupling, as our own script fitted them to its levels and r²SCAN's", "program": "The DFT code and BoltzTraP2 26.3.1", "known_error": "In our tests on five undoped semimetals at 300 K, it had the wrong sign in two, and missed the measured coefficients by 8 to 79 μV/K, while it gave another, Fe₂VAl, a false gap of about 1 eV. In later tests with the DFT code on ScAs and WSi₂, whose bands overlap by over 1 eV, it had the right signs, and missed their small coefficients by up to 7 μV/K. Our only test on a doped crystal whose bands overlap by over 0.1 eV in r²SCAN was Cu₃SbSe₄, which is really a semiconductor, and there it missed measured coefficients by up to 370 μV/K."}, "notes": ["BoltzTraP2 interpolated the bands from 698 k-points that symmetry leaves distinct, and misses further points near the edges by about 3 meV.", "Each mass is that of one parabolic band with as many holes and the same conductivity or Seebeck coefficient. Those are of the holes alone, and count the undoped crystal's own among them.", "While one sign of carrier conducts, the coefficient depends on how the relaxation time changes with energy, and not on its length. The second set of values has scattering in proportion to the density of states, which in doped crystals missed measurements by more, nearly always falling short, and sometimes had the wrong sign. Among undoped semimetals it had the measured sign in CoSi, NbP, NbAs, TaAs and ScAs, but on r²SCAN's bands not in Fe₂VAl.", "Doping only moves the Fermi level in the static crystal's bands, which is crude at 10²¹ per cm³. Phonon drag and polarons are left out, and whether the crystal can be so doped or so heated isn't calculated.", "The remaining notes are on the crystal's structure and ground state.", "A real form can lie above another if it is made at high pressure or temperature. DFT can also misrank two forms, as r²SCAN puts rutile above anatase, and hcp Co above bcc."], "caution": "Some of these results are doubtful; see the notes after them.", "structure": {"cell": {"a": 4.682}, "sites": [["Rh", "4a", 0.0974, 0.0974, 0.0974], ["Si", "4a", 0.408, 0.408, 0.408]], "relaxed_in": "r²SCAN", "starting_structure": "a calculated one from the Materials Project"}, "values": {"net_doping_per_cm3": [1e+18, 1e+19, 1e+20, 1e+21], "seebeck_coefficient_microvolt_per_K": {"300 K": [9, 9, 11, 32], "600 K": [15, 16, 21, 55], "900 K": [17, 18, 24, 67]}, "seebeck_coefficient_with_scattering_by_density_of_states_microvolt_per_K": {"300 K": [-37, -36, -26, 3], "600 K": [-68, -68, -65, -21], "900 K": [-69, -69, -69, -52]}, "conductivity_over_relaxation_time_1e18_per_ohm_m_s": {"300 K": [42, 42, 42, 57], "600 K": [45, 46, 46, 60], "900 K": [52, 52, 52, 64]}, "undoped_seebeck_coefficient_microvolt_per_K": {"300 K": 9, "600 K": 15, "900 K": 17}, "undoped_seebeck_coefficient_with_scattering_by_density_of_states_microvolt_per_K": {"300 K": -37, "600 K": -68, "900 K": -69}, "undoped_conductivity_over_relaxation_time_1e18_per_ohm_m_s": {"300 K": 42, "600 K": 45, "900 K": 52}, "undoped_carriers_of_each_sign_per_cm3": {"300 K": 4e+20, "600 K": 4.5e+20, "900 K": 5.3e+20}, "fermi_level_below_the_valence_band_top_eV": {"300 K": [0.12, 0.12, 0.13, 0.23], "600 K": [0.11, 0.11, 0.12, 0.22], "900 K": [0.08, 0.09, 0.1, 0.2]}, "conductivity_mass_in_electron_masses": {"300 K": [1.0, 1.0, 1.0, 0.92], "600 K": [0.97, 0.97, 0.97, 0.91], "900 K": [0.95, 0.95, 0.95, 0.93]}, "seebeck_mass_in_electron_masses": {"300 K": [2.1, 2.1, 2.1, 2.6], "600 K": [2.3, 2.3, 2.4, 2.6], "900 K": [2.5, 2.5, 2.5, 2.7]}, "highest_power_factor_over_relaxation_time_1e10_W_per_m_K2_s": {"300 K": 5.8, "600 K": 18, "900 K": 28}, "doping_at_that_power_factor_per_cm3": {"300 K": 1e+21, "600 K": 1e+21, "900 K": 1e+21}, "seebeck_coefficient_at_that_power_factor_microvolt_per_K": {"300 K": 32, "600 K": 55, "900 K": 67}, "overlap_of_these_bands_eV": 0.63}, "ground_state": {"method": "r²SCAN", "program": "dft", "energy_above_hull_meV_per_atom": 39, "magnetic_order": "none"}, "notes_on_the_results": {"notes": ["The bands are r²SCAN's, corrected by a fit to HSE06's own levels at 74 k-points. Near the edges the fit misses a point that is left out of it by about 15 meV, on average.", "The bands have an overlap of 0.63 eV, against an overlap of 0.56 eV in r²SCAN with spin–orbit coupling. A narrow gap or an overlap can change much with the method, and these results with it. HSE06 was made self-consistent on a thin k-mesh, which can widen a narrow gap by about 0.05 eV.", "Within 0.3 eV of their top, the valence bands have maxima at Γ (one valley), at a point near k = (0.06, 0.06, 0.06) (one valley, in one spin–orbit branch, 0.06 eV lower) and at M (3 valleys, shared by 2 bands, 0.19 eV lower). Here k is in the reciprocal axes of the conventional cell. Near the valence band's top the fit misses one of HSE06's own levels by 39 meV, so a valley there may be only the fit's, and the holes' masses and coefficients may be well off. Valleys with a barrier of under 15 meV between them count as one. Where the coupling parts the spins, a valley that is named for a point may lie beside it.", "If the real crystal has a gap, even HSE06 may leave it too narrow or closed, since the structure was relaxed without one, which can move the bonds that set it.", "The undoped crystal's own electrons and holes change the coefficient by 10 μV/K or more up to 10²¹ per cm³ at 300 K, up to 10²¹ at 600 K and up to 10²¹ at 900 K, and the second set's often at heavier doping and lower temperature too. Those values hang on the overlap, and on giving electrons and holes the same relaxation time.", "The undoped values hang on the overlap, and the coefficient above all on the assumption that electrons and holes have the same relaxation time. At 300, 600 and 900 K the two sets disagree even in its sign, so the bands alone don't settle it.", "The highest power factor is sought among the dopings of 10¹⁷ to 10²¹ per cm³ that give the coefficient the carriers' own sign, and leave the Fermi level within 0.5 eV of the overlap. At 300, 600 and 900 K it is still rising at one of those limits. At 300, 600 and 900 K its coefficient is under 100 μV/K in size, so the carriers' own conduction of heat would leave a poor thermoelectric.", "The remaining notes are on the crystal's structure and ground state.", "The crystal lies 39 meV per atom above another structure of this formula, one from the Materials Project in space group Pnma."]}, "run_times": {"this_property": ["r²SCAN+SOC single point with band energies, 11 runs (8 atoms, 500 k-points): from 9 s (bands at 11 k-points) to 42 s (bands at 126 k-points) on 16 vCPUs (Intel Xeon), summing to 4.0 min.", "Gaussian-process model of a hybrid's correction to the bands, 4 runs: 3 to 4 s each on 4 vCPUs (AMD EPYC), summing to 14 s.", "HSE06+SOC single point with band energies, 3 runs (8 atoms, 32 k-points, light settings): from 85 s (bands at 20 k-points) to 2.0 min (bands at 28 k-points) on 16 vCPUs (Intel Xeon), summing to 5.0 min.", "BoltzTraP2, band interpolation and Boltzmann transport (8 atoms, 18 bands, 698 irreducible k-points): 29 s on 4 vCPUs (AMD EPYC).", "BoltzTraP2, band interpolation and search for valleys (8 atoms, 18 bands, 698 irreducible k-points): 30 s on 4 vCPUs (AMD EPYC).", "Together these used 2.5 vCPU-hours."]}}